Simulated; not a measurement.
{"fragment": "SiF2I2", "formula": "SiF2I2", "face": "ZrSi₂(021)", "about": "Part of a network of reactions for the thermal atomic layer deposition of ZrSi2 on itself. The slab was cut from the crystal at rev-vdW-DF2's lattice (a = 3.698, b = 14.789, c = 3.674 Å), and is 8.9 Å thick, with its lowest 56% of atoms held and Si outermost. In rev-vdW-DF2 it had the lowest surface energy, by only 2.8%, of 36 endings of 9 low-index faces that aren't polar, each in its smallest cell, at chemical potentials midway between those of the film's equilibria with its two neighbouring solids. In rev-vdW-DF2's tests of this slab with Cl, CO and an adatom, a finer k-mesh than the energies' moved an energy of adsorption by up to 0.02 eV (1.3%), a wider cell (where the site was the same) by 0.03 eV (2.3%), and more held layers by 0.10 eV (7.1%), where the percentages are of those energies' mean size. By rev-vdW-DF2's static energies this ending would take up more Si even at the film's Si-poor limit, so a lone fragment here binds to a face that would probably be partly covered.", "method": "Plane-wave PAW DFT. rev-vdW-DF2 made the structures and vibrations, from starts that learned potentials proposed, and r²SCAN+rVV10, optB88-vdW and RPBE are single points on those structures. optB88-vdW is close kin to rev-vdW-DF2, so their agreement shows little, and RPBE has no dispersion, so it binds large fragments too weakly. A star marks what is adsorbed. Each fragment is alone in its cell on a clean face, where a film that grows is crowded and rough. Energies are electronic, with no zero-point energy unless they say so. The slab is Zr18Si36, with its lowest 30 atoms held, in a cell of 0.92 nm² by 27.5 Å, with a dipole correction. Its k-mesh is 2×2 shifted for structures and 3×3 for energies, which are extrapolated from a Gaussian smearing of 0.2 eV. Each energy had a search for lower electronic states. rev-vdW-DF2's also tested for a magnet, and the other methods have spin only where it found one. Free molecules and solids were relaxed in rev-vdW-DF2 too, in cells and meshes of their own, and each method has one cutoff for them and the slab. Atoms count as bonded within 1.22 times the sum of their covalent radii plus 0.1 Å, and hollows of different stacking aren't told apart. Wavenumbers are with the slab held still, so by the reduced mass the stretch of a bond to one of its atoms is too low, by up to about half where that atom is much the lighter.", "search": "The learned potential PET-MAD relaxed 112 starts, which were made by bringing the free molecule down onto the face, so a form that lies behind a barrier isn't among them. It then tried 96 changes to the lowest. Another learned potential relaxed 144 more starts. DFT relaxed 5 of the proposed structures.", "known_errors": ["Against 9 binding energies of H, O and small molecules on Ru, Rh and Ir, derived from measurements, the mean absolute error was 0.33 eV (29% of the mean size) in rev-vdW-DF2, 0.49 (43%) in r²SCAN+rVV10, 0.33 (29%) in optB88-vdW and 0.29 (25%) in RPBE. In rev-vdW-DF2, all of them were too strong. RPBE's error is mostly that of NH₃ and two alkanes, which it binds too weakly or not at all. In rev-vdW-DF2, 7 differences between them of over 0.2 eV (0.61 on average) were 25% off, and 100% had the right sign. So rev-vdW-DF2 missed our pass mark (0.2 eV and 25%, with differences under 50% off and 85% right in sign). Trends between faces are barely tested. No measured case had a halogen, a precursor or a large ligand, or was on Mo or a compound.", "A random 75 early fragments were searched again, about three times as hard and from another seed. In rev-vdW-DF2 that found a state over 0.1 eV lower (3% of a mean formation energy) in 6 of them, by at most 0.8 eV. The larger ones among them had had about 50 to 65 starts on PET-MAD, where later ones have 112."], "adsorption_energy_eV": {"reaction": "SiF2I2(g) → SiF2I2*", "rev-vdW-DF2": -0.61, "r²SCAN+rVV10": -0.55, "optB88-vdW": -0.68, "RPBE": 0.26, "range": "0.94 eV, 179% of their mean size (0.13 eV without RPBE)", "signs": "differ, but only by RPBE's"}, "formation_energy_eV": {"reaction": "2 HF(g) + SiH4(g) + 2 HI(g) → SiF2I2* + 4 H2(g)", "rev-vdW-DF2": -4.37, "r²SCAN+rVV10": -4.54, "optB88-vdW": -4.58, "RPBE": -3.11, "range": "1.47 eV, 35% of their mean size (0.21 eV without RPBE)", "signs": "agree"}, "desorption": {"about": "Whole, by detailed balance with an ideal gas, assuming that every collision sticks with no barrier, on 15 sites a nm². It may react sooner. The adsorbate's atoms vibrate harmonically on a rigid slab, with imaginary modes and those under 50 cm⁻¹ raised to that, which understates the entropy of what is loosely bound.", "°C": [200, 300, 400], "rev-vdW-DF2_zero_point_change_on_adsorbing_eV": 0.01, "free_energy_of_adsorption_at_10_Pa_eV": {"rev-vdW-DF2": [0.69, 0.94, 1.19], "r²SCAN+rVV10": [0.74, 1.0, 1.25], "optB88-vdW": [0.61, 0.87, 1.12]}, "log10_rate_constant_per_s": {"rev-vdW-DF2": [11.0, 11.9, 12.5], "r²SCAN+rVV10": [11.5, 12.4, 12.9], "optB88-vdW": [10.2, 11.2, 11.9], "range": [1.3, 1.2, 1.0]}, "unbound_at_this_structure_or_too_weakly_bound_for_a_rate_in": ["RPBE"]}, "in_rev-vdW-DF2": {"bonded": "I to 1 Zr", "bonds_to_the_slab_Å": {"I5–Zr(s)": [3.12]}, "own_bonds_Å": {"F1–Si2": 1.6, "Si2–F3": 1.6, "Si2–I4": 2.45, "Si2–I5": 2.54}, "bader_charge_e": -0.11, "bader_charges_e": {"F1": -0.85, "Si2": 2.33, "F3": -0.84, "I4": -0.43, "I5": -0.32}, "work_function_eV": {"clean": 4.95, "with_it": 4.93}, "d_band_centre_of_the_bonded_atoms_when_clean_eV": 1.3, "largest_move_of_a_slab_atom_Å": 0.14, "wavenumbers_cm-1": "9 18 24 33 42 52 88 141 155 167 193 333 411 823 899", "poses_and_their_eV_above_it_on_the_structures_mesh": [["I to 1 Zr", 0.0], ["I to 1 Zr (×2)", 0.05]], "structure_Å": "F1 0.00 0.00 3.50; Si2 -0.64 -1.46 3.58; F3 -0.43 -1.97 5.08; I4 -3.04 -1.27 3.12; I5 0.70 -2.99 2.05; Zr(s) -0.02 -2.61 -0.97"}, "doubts": ["Some of these results are doubtful; see the notes after them."], "notes_on_the_results": {"doubts": ["In DFT 1 of its 5 starts didn't stay whole, and the lowest of those became SiF2I* + I*, so this minimum may be a high and short-lived one, whose energy is no guide to how strongly the face binds it."]}, "run_times": ["a search for a fragment's poses with the learned potential PET-MAD (59 atoms): 301 s on 16 vCPUs (AMD EPYC).", "relaxations with a learned potential, and not DFT (59 atoms): 16 s on one shared H100.", "rev-vdW-DF2 relaxation of a slab, 6 runs (54 to 59 atoms): 18 to 549 s each on 16 vCPUs (AMD EPYC, Intel Xeon).", "rev-vdW-DF2 single point on a slab, with a search for lower electronic states, 4 runs (54 to 59 atoms): 10 to 330 s each on 16 vCPUs (AMD EPYC, Intel Xeon).", "r²SCAN+rVV10 single point on a slab, with a search for lower electronic states, 2 runs (54 to 59 atoms): 133 to 227 s each on 16 vCPUs (Intel Xeon).", "optB88-vdW single point on a slab, with a search for lower electronic states, 2 runs (54 to 59 atoms): 49 to 75 s each on 16 vCPUs (Intel Xeon).", "RPBE single point on a slab, with a search for lower electronic states, 2 runs (54 to 59 atoms): 38 to 42 s each on 16 vCPUs (Intel Xeon).", "rev-vdW-DF2 force constants of an adsorbate by finite differences in the DFT code (59 atoms): 281 s on 16 vCPUs (AMD EPYC)."]}